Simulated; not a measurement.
{"fragment": "CH3C(CH)CH2", "formula": "C4H6", "face": "TiN(100)", "about": "Part of a network of reactions for the thermal atomic layer deposition of TiN on itself. The slab was cut from the crystal at rev-vdW-DF2's lattice (a = 4.230 Å), and is 6.4 Å thick, with its lowest 50% of atoms held and N and Ti outermost. In rev-vdW-DF2 it had the lowest surface energy of 6 endings with the film's own formula, of 6 low-index faces that aren't polar, each in its smallest cell. In rev-vdW-DF2's tests of this slab with Cl, CO and an adatom, a finer k-mesh than the energies' moved an energy of adsorption by up to 0.03 eV (1.4%), a wider cell (where the site was the same) by 0.010 eV (0.5%), and more held layers by 0.12 eV (6.2%), where the percentages are of those energies' mean size. Its low work function can bring the program's warning of density in the vacuum, but 7.5 Å more vacuum moved the energies of NH₃, NH₂ and Br by under 0.001 eV (0.1% of their binding). Vibrations are taken on a rigid slab, so by the reduced mass the stretch of a bond to one of its N, other than H's, can be a quarter or more too low.", "method": "Plane-wave PAW DFT. rev-vdW-DF2 made the structures and vibrations, from starts that learned potentials proposed, and r²SCAN+rVV10, optB88-vdW and RPBE are single points on those structures. optB88-vdW is close kin to rev-vdW-DF2, so their agreement shows little, and RPBE has no dispersion, so it binds large fragments too weakly. A star marks what is adsorbed. Each fragment is alone in its cell on a clean face, where a film that grows is crowded and rough. Energies are electronic, with no zero-point energy unless they say so. The slab is Ti48N48, with its lowest 48 atoms held, in a cell of 1.07 nm² by 25 Å, with a dipole correction. Its k-mesh is 2×2 shifted for structures and 3×3 for energies, which are extrapolated from a Gaussian smearing of 0.2 eV. Each energy had a search for lower electronic states. rev-vdW-DF2's also tested for a magnet, and the other methods have spin only where it found one. Free molecules and solids were relaxed in rev-vdW-DF2 too, in cells and meshes of their own, and each method has one cutoff for them and the slab. Atoms count as bonded within 1.22 times the sum of their covalent radii plus 0.1 Å, and hollows of different stacking aren't told apart. Wavenumbers are with the slab held still, so by the reduced mass the stretch of a bond to one of its atoms is too low, by up to about half where that atom is much the lighter.", "search": "The learned potential PET-MAD relaxed 112 starts, which were made by docking it at random sites. It then tried 64 changes to the lowest. Another learned potential relaxed 144 more starts. DFT relaxed 5 of the proposed structures.", "known_errors": ["Against 9 binding energies of H, O and small molecules on Ru, Rh and Ir, derived from measurements, the mean absolute error was 0.33 eV (29% of the mean size) in rev-vdW-DF2, 0.49 (43%) in r²SCAN+rVV10, 0.33 (29%) in optB88-vdW and 0.29 (25%) in RPBE. In rev-vdW-DF2, all of them were too strong. RPBE's error is mostly that of NH₃ and two alkanes, which it binds too weakly or not at all. In rev-vdW-DF2, 7 differences between them of over 0.2 eV (0.61 on average) were 25% off, and 100% had the right sign. So rev-vdW-DF2 missed our pass mark (0.2 eV and 25%, with differences under 50% off and 85% right in sign). Trends between faces are barely tested. No measured case had a halogen, a precursor or a large ligand, or was on Mo or a compound.", "A random 75 early fragments were searched again, about three times as hard and from another seed. In rev-vdW-DF2 that found a state over 0.1 eV lower (3% of a mean formation energy) in 6 of them, by at most 0.8 eV. The larger ones among them had had about 50 to 65 starts on PET-MAD, where later ones have 112."], "first_starts_that_became_something_else_on_PET-MAD": {"cyclo[C(CH3)CH2CH]*": 2}, "formation_energy_eV": {"reaction": "4 CH4(g) → CH3C(CH)CH2* + 5 H2(g)", "rev-vdW-DF2": 4.4, "r²SCAN+rVV10": 4.58, "optB88-vdW": 4.19, "RPBE": 5.45, "range": "1.26 eV, 27% of their mean size (0.39 eV without RPBE)", "signs": "agree"}, "in_rev-vdW-DF2": {"bonded": "C to 1 Ti (×2)", "bonds_to_the_slab_Å": {"C1–Ti(s)": [2.08], "C4–Ti(s)": [2.24]}, "own_bonds_Å": {"C1–C3": 1.38, "C3–C4": 1.47, "C3–C7": 1.51}, "bader_charge_e": -0.91, "bader_charges_e": {"C1": -0.47, "C3": -0.02, "C4": -0.34, "C7": 0.02}, "work_function_eV": {"clean": 3.17, "with_it": 3.74}, "d_band_centre_of_the_bonded_atoms_when_clean_eV": 0.79, "largest_move_of_a_slab_atom_Å": 0.31, "wavenumbers_cm-1": "37 107 121 141 180 261 308 374 478 514 590 736 844 847 968 1004 1039 1079 1241 1337 1382 1407 1421 1463 2889 2911 2928 2955 2973 3013", "poses_and_their_eV_above_it_on_the_structures_mesh": [["C to 1 Ti (×2)", 0.0], ["C to 1 N and 1 Ti; C to 1 Ti", 0.09], ["C to 2 Ti; C to 1 Ti", 0.1]], "structure_Å": "C1 0.00 0.00 2.21; H2 -0.91 0.22 2.79; C3 0.89 -0.84 2.83; C4 2.21 -1.17 2.28; H5 2.76 -1.94 2.85; H6 2.85 -0.26 2.22; C7 0.54 -1.54 4.13; H8 0.61 -2.63 4.00; H9 -0.48 -1.29 4.46; H10 1.25 -1.27 4.93; Ti(s) -0.01 0.36 0.16; Ti(s) 2.46 -1.31 0.06"}, "run_times": ["a search for a fragment's poses with the learned potential PET-MAD (106 atoms): 451 s on 16 vCPUs (AMD EPYC).", "relaxations with a learned potential, and not DFT (106 atoms): 22 s on one shared H100.", "rev-vdW-DF2 relaxation of a slab, 6 runs (96 to 106 atoms): 72 to 408 s each on 16 vCPUs (AMD EPYC, Intel Xeon).", "rev-vdW-DF2 single point on a slab, with a search for lower electronic states, 4 runs (96 to 106 atoms): 53 to 342 s each on 16 vCPUs (AMD EPYC, Intel Xeon).", "r²SCAN+rVV10 single point on a slab, with a search for lower electronic states, 2 runs (96 to 106 atoms): 141 to 156 s each on 16 vCPUs (AMD EPYC).", "optB88-vdW single point on a slab, with a search for lower electronic states, 2 runs (96 to 106 atoms): 53 to 116 s each on 16 vCPUs (AMD EPYC, Intel Xeon).", "RPBE single point on a slab, with a search for lower electronic states, 2 runs (96 to 106 atoms): 89 to 125 s each on 16 vCPUs (Intel Xeon).", "rev-vdW-DF2 force constants of an adsorbate by finite differences in the DFT code, 2 runs (106 atoms): 441 to 791 s each on 16 vCPUs (AMD EPYC, Intel Xeon)."]}